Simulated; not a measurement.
{"formula": "Fe5O7", "space_group": "Cm", "property": "quasiparticle band gap", "method": {"name": "G₀W₀ from r²SCAN, without phonons or spin–orbit coupling", "program": "VASP 6.6.1", "known_error": "In our tests on 16 magnetic insulators of 3d metals, G₀W₀ from r²SCAN missed the measured gap, mostly an optical one, by 0.35 eV on average and by 1.1 at worst, and was usually too narrow, but in one more, which r²SCAN leaves nearly without a gap, it was 2.3 eV too narrow."}, "notes": ["The remaining notes are on the crystal's structure and ground state.", "In our tests on oxides, the gap in r²SCAN with a U missed measured ones by 0.5 eV on average, and was about as often too wide as too narrow.", "r²SCAN+U can choose the wrong magnetic order, or give one to a crystal that really has none.", "With a U, an order of the d orbitals can distort a crystal far more than it really does."], "structure": {"cell": {"a": 9.618, "b": 2.882, "c": 8.766, "beta": 105.07}, "sites": [["Fe", "2a", 0, 0, 0], ["Fe", "2a", 0.1067, 0, 0.4027], ["Fe", "2a", 0.217, 0, 0.826], ["Fe", "2a", 0.4116, 0, 0.5965], ["Fe", "2a", 0.8072, 0, 0.222], ["O", "2a", 0.0619, 0, 0.6267], ["O", "2a", 0.1435, 0, 0.1956], ["O", "2a", 0.369, 0, 0.0423], ["O", "2a", 0.4572, 0, 0.3697], ["O", "2a", 0.6068, 0, 0.9084], ["O", "2a", 0.7631, 0, 0.4692], ["O", "2a", 0.844, 0, 0.7706]], "relaxed_in": "r²SCAN+U (U = 2.5 eV on Fe)", "starting_structure": "a calculated one from the Materials Project"}, "values": {"band_gap_eV": null}, "ground_state": {"method": "r²SCAN+U", "program": "our DFT code", "energy_above_hull_meV_per_atom": 126, "band_gap_eV": 0.45, "magnetic_order": "ferrimagnetic"}, "notes_on_the_results": {"notes": ["G₀W₀ gives no result, since VASP's run in r²SCAN ended with no gap, and so would screen the crystal as a metal.", "The remaining notes are on the crystal's structure and ground state.", "The crystal's relaxation began in space group C2/m with 12 atoms in the primitive cell, and didn't keep that symmetry."]}, "run_times": {"this_property": ["VASP, ground state for G₀W₀, unfinished (12 atoms, 5 k-points): 89 s on 16 vCPUs (AMD EPYC)."]}}